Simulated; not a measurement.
{"formula": "C19H15NO3S", "space_group": "P-1", "property": "effective masses", "method": {"name": "r²SCAN+rVV10 without spin–orbit coupling or phonons, as the bare bands' conductivity masses, averaged over each edge's carriers at 300 K", "program": "The DFT code and BoltzTraP2 26.3.1"}, "notes": ["A carrier's mass is the harmonic mean over directions.", "The distance to the next band is the least at one k-point, among the states within 0.1 eV of the edge.", "Values are capped at 50 mₑ. A heavier mass is only rough, and the interpolation's noise can make it far too light.", "Coordinates of k are in the reciprocal axes of the conventional cell."], "caution": "The crystal's structure or ground state is in some doubt; see the notes after the results.", "values": {"electron_mass_mₑ": 5.5, "electron_masses_by_direction_mₑ": {"along [110]": 2.0, "at 3° from [1−10]": 22, "normal to the ab plane": "over 50"}, "electron_density_of_states_mass_mₑ": 6.5, "effective_density_of_conduction_states_at_300_K_per_cm3": 4.2e+20, "conduction_bottom_at": "zone-boundary point k = (0, 0, 0.5)", "distance_to_the_next_conduction_band_eV": 0.09, "hole_mass_mₑ": 4.7, "hole_masses_by_direction_mₑ": {"along b": 1.6, "at 6° from a": 35, "normal to the ab plane": "over 50"}, "hole_density_of_states_mass_mₑ": 7.7, "effective_density_of_valence_states_at_300_K_per_cm3": 5.4e+20, "valence_top_at": "zone-boundary point k = (0.5, 0.5, 0)", "distance_to_the_next_valence_band_eV": 0.07}, "structure": {"cell": {"a": 7.465, "b": 7.887, "c": 12.569, "alpha": 86.8, "beta": 84.09, "gamma": 83.73}, "sites": [["C", "2i", 0.0805, 0.1999, 0.1027], ["C", "2i", 0.1148, 0.3425, 0.1562], ["C", "2i", 0.126, 0.1893, 0.9946], ["C", "2i", 0.1945, 0.4771, 0.1019], ["C", "2i", 0.1899, 0.9117, 0.6265], ["C", "2i", 0.2073, 0.3232, 0.9357], ["C", "2i", 0.2098, 0.6813, 0.2597], ["C", "2i", 0.2346, 0.6271, 0.1527], ["C", "2i", 0.2323, 0.0162, 0.5248], ["C", "2i", 0.2429, 0.4687, 0.9892], ["C", "2i", 0.2521, 0.3158, 0.8242], ["C", "2i", 0.2834, 0.8392, 0.2577], ["C", "2i", 0.2947, 0.4932, 0.4428], ["C", "2i", 0.2976, 0.9599, 0.3402], ["C", "2i", 0.32, 0.7548, 0.0913], ["C", "2i", 0.3257, 0.6008, 0.9275], ["C", "2i", 0.3315, 0.4458, 0.7662], ["C", "2i", 0.3649, 0.7553, 0.977], ["C", "2i", 0.3704, 0.5874, 0.8183], ["H", "2i", 0.0176, 0.0978, 0.1484], ["H", "2i", 0.0785, 0.3482, 0.2414], ["H", "2i", 0.0609, 0.8585, 0.6265], ["H", "2i", 0.1028, 0.0787, 0.9527], ["H", "2i", 0.1284, 0.1225, 0.5128], ["H", "2i", 0.183, 0.9908, 0.6955], ["H", "2i", 0.2233, 0.2039, 0.7851], ["H", "2i", 0.2374, 0.4308, 0.5161], ["H", "2i", 0.2959, 0.8071, 0.6359], ["H", "2i", 0.3628, 0.0677, 0.5224], ["H", "2i", 0.3678, 0.5974, 0.4629], ["H", "2i", 0.3659, 0.4375, 0.6807], ["H", "2i", 0.3815, 0.3991, 0.3956], ["H", "2i", 0.416, 0.9834, 0.1307], ["H", "2i", 0.4375, 0.6899, 0.7755], ["O", "2i", 0.2384, 0.9014, 0.4382], ["O", "2i", 0.356, 0.0977, 0.3216], ["O", "2i", 0.4262, 0.8772, 0.9246], ["N", "2i", 0.3486, 0.8792, 0.1556], ["S", "2i", 0.103, 0.5763, 0.3714]], "relaxed_in": "r²SCAN+rVV10", "starting_structure": "a measured one from the Crystallography Open Database"}, "ground_state": {"method": "r²SCAN+rVV10", "program": "dft", "energy_above_hull_meV_per_atom": 182, "magnetic_order": "none"}, "notes_on_the_results": {"notes": ["Electrons, whose edge lies at the zone-boundary point k = (0, 0, 0.5): 2.01 mₑ along [110], 21.6 at 3° from [1−10] and 770 normal to the ab plane, with a harmonic mean of 5.51. Their density-of-states mass, with all bands and valleys, is 6.50 mₑ. At the edge's own wavevector, the next band lies 0.24 eV higher. Among the states within 0.1 eV of the edge, that vertical distance falls to about 0.09 eV.", "Holes, whose edge lies at the zone-boundary point k = (0.5, 0.5, 0): 1.63 mₑ along b, 34.7 at 6° from a and 380 normal to the ab plane, with a harmonic mean of 4.66. Their density-of-states mass, with all bands and valleys, is 7.70 mₑ. At the edge's own wavevector, the next band lies 0.22 eV lower. Among the states within 0.1 eV of the edge, that vertical distance falls to about 0.07 eV.", "The remaining notes are on the crystal's structure and ground state.", "In our tests on crystals of molecules, so narrow a gap in r²SCAN+rVV10 was typically 25 to 40% narrower than HSE06's, which may itself be too narrow."], "on_the_method": {"known_error": "We have no test on crystals of molecules or on bands as narrow as its electrons' and holes', whose masses depend strongly on the functional, and whose real carriers often hop as small polarons."}}, "run_times": {"this_property": ["r²SCAN+rVV10 single point with band energies, 6 runs (78 atoms, 18 k-points): from 11 s (bands at 1 k-point) to 2.3 min (bands at 300 k-points) on 16 vCPUs, summing to 7.1 min.", "BoltzTraP2, band interpolation and Boltzmann transport (78 atoms, 6 bands, 563 irreducible k-points): 4 s on 4 vCPUs (Intel Xeon).", "Together these used 1.9 vCPU-hours."]}}